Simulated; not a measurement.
{"formula": "Li2Te", "space_group": "Fm-3m", "property": "Bader charges", "method": {"name": "r²SCAN, with Bader's analysis of the density", "program": "our DFT code", "known_error": "In our tests on over 100 crystals, our DFT code's and VASP's mean charges of an element differed by 0.01 e in the median, and by about 0.3 e at most, in perchlorates, where our DFT code's match a calculation with all the electrons."}, "notes": ["A Bader charge is not an oxidation state: in a salt it's usually smaller, and in an alloy it also counts how the atoms share the space.", "Our own script averages the atoms' charges, and gives any maximum of the density on a bond between two like atoms of a non-metal or metalloid to those atoms.", "The values leave out spin–orbit coupling.", "The remaining notes are on the crystal's structure and ground state.", "The gap in r²SCAN is typically 20 to 30% too narrow, by our tests.", "With spin–orbit coupling a gap in r²SCAN is usually too narrow, so it needn't be nearer the real one than the gap without."], "caution": "The crystal's structure or ground state is in some doubt; see the notes after the results.", "structure": {"cell": {"a": 6.512}, "sites": [["Li", "8c", 0.25, 0.25, 0.25], ["Te", "4a", 0, 0, 0]], "relaxed_in": "r²SCAN", "starting_structure": "a measured one from the Crystallography Open Database"}, "values": {"mean_charges_e": {"Li": 0.88, "Te": -1.76}, "mean_basin_volumes_Å3": {"Li": 4.1, "Te": 60.9}}, "ground_state": {"method": "r²SCAN", "program": "our DFT code", "energy_above_hull_meV_per_atom": 0, "magnetic_order": "none"}, "notes_on_the_results": {"notes": ["The remaining notes are on the crystal's structure and ground state.", "Learned potentials relaxed some other structures of this formula and put them higher, and DFT didn't calculate them, so one may still be lower."]}, "run_times": {"this_property": ["Our DFT code, r²SCAN single point with Bader charges (3 atoms, 8×8×8 k-mesh): 2 s on 4 vCPUs (AMD EPYC)."]}}